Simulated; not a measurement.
{"formula": "NiRu2Ir3", "space_group": "C2/m", "property": "relaxed structure and formation energy", "method": {"name": "r²SCAN", "program": "dft", "known_error": "On alloys and other crystals with few anions or none in our tests, it missed measured formation enthalpies by 0.05 eV per atom and volumes by 1.5% on average. Its competing phases and elements may have used any of our builds. Put on one zero, their energies agreed within 0.13 meV per atom in nine of ten, but about one magnetic run in fifty ended in another state."}, "notes": ["A learned potential took the relaxation's first steps, and DFT finished it. No distortion of lower symmetry was looked for, except any that an order of spins or orbitals brings, so the crystal may be unstable against one.", "The values with spin–orbit coupling rest on a further run, with no atom moved. All the others leave it out.", "The hull is built from a list of measured and predicted phases of these elements, in the same method. Most of those were relaxed by a learned potential and then loosely by DFT, which in a few left the potential's cell as it was.", "In our tests the cohesive energies of 22 transition metals missed by 0.4 eV per atom on average, and a compound carries its elements' errors in proportion.", "The states at the Fermi level are averaged over about 0.1 eV.", "A label such as Ir1 counts that element's sites, in the structure's order.", "The formation energy is relative to ferromagnetic fcc Ni, hcp Ru and fcc Ir.", "Our list of phases has no other structure of this formula, so none was compared."], "values": {"formation_energy_eV_per_atom": 0.01, "energy_above_hull_meV_per_atom": 52, "cohesive_energy_eV_per_atom": 6.43, "band_gap_eV": 0.0, "states_at_fermi_level_per_eV_per_atom": 0.87, "unenhanced_sommerfeld_coefficient_mJ_per_K2_per_mol_of_atoms": 2.05, "density_g_per_cm3": 17.24, "volume_Å3_per_atom": 13.44, "magnetic_order": "none", "formation_energy_with_spin_orbit_eV_per_atom": 0.001, "band_gap_with_spin_orbit_eV": 0.0, "states_at_fermi_level_with_spin_orbit_per_eV_per_atom": 0.88, "dimensions_of_bonding": 3, "is_polar": false, "nearest_neighbours_Å": {"Ni–Ru": 2.64, "Ir–Ir": 2.65}, "neighbours": {"Ni": "6 Ru (2 at 2.64 and 4 at 2.68 Å) and 6 Ir at 2.67 Å [cuboctahedron]", "Ru": "3 Ni (1 at 2.64 and 2 at 2.68 Å), 3 Ru (2 at 2.65 and 1 at 2.71 Å) and 6 Ir (2 at 2.66, 2 at 2.67 and 2 at 2.68 Å) [cuboctahedron]", "Ir1": "6 Ir at 2.67 Å, 2 Ni at 2.67 Å and 4 Ru at 2.68 Å [cuboctahedron]", "Ir2": "6 Ir (1 at 2.65, 3 at 2.67 and 2 at 2.68 Å), 4 Ru (2 at 2.66 and 2 at 2.67 Å) and 2 Ni at 2.67 Å [cuboctahedron]"}, "lowest_mixture_of_other_formulas": [{"formula": "RuIr", "space_group": "Pmma", "share_of_atoms": 0.667, "formation_energy_eV_per_atom": -0.052, "structure_is_from": "our own calculations"}, {"formula": "NiIr", "space_group": "I4_1/amd", "share_of_atoms": 0.333, "formation_energy_eV_per_atom": -0.021, "structure_is_from": "Alexandria"}], "energy_above_that_mixture_meV_per_atom": 52}, "structure": {"cell": {"a": 4.631, "b": 7.994, "c": 4.625, "beta": 109.58}, "sites": [["Ni", "2a", 0, 0, 0], ["Ru", "4g", 0, 0.3308, 0], ["Ir", "2d", 0, 0.5, 0.5], ["Ir", "4h", 0, 0.1658, 0.5]], "relaxed_in": "r²SCAN", "before_relaxation": {"source": "a calculated one from the Alexandria database", "space_group": "C2/m", "cell": {"a": 4.676, "b": 8.071, "c": 4.666, "beta": 109.49}, "sites": [["Ni", "2a", 0, 0, 0], ["Ru", "4g", 0, 0.3311, 0], ["Ir", "2d", 0, 0.5, 0.5], ["Ir", "4h", 0, 0.1661, 0.5]]}}, "notes_on_the_results": {"notes": ["No lower state came from starting with parallel or opposed spins."]}, "run_times": {"relaxation_and_ground_state": ["The learned potential PET-OMat, first guess at the structure, which DFT may not use (6 atoms): 5 s on 4 vCPUs (AMD EPYC).", "r²SCAN single point, 17 runs (6 atoms): from 13 s (96 k-points, spin-polarised) to 92 s (576 k-points, spin-polarised, light settings) on 4 vCPUs (Intel Xeon), summing to 13 min.", "r²SCAN single point, 5 runs (12 atoms, spin-polarised, light settings): from 20 s (288 k-points) to 40 s (324 k-points) on 16 vCPUs (Intel Xeon), summing to 2.6 min.", "r²SCAN relaxation, 2 runs (6 atoms): 17 s (8×8×8 k-mesh, 6 steps) and 23 s (1,152 k-points, 4 steps) on 16 vCPUs (Intel Xeon).", "r²SCAN single point with band energies (6 atoms, 576 k-points, bands at 744 k-points): 18 s on 16 vCPUs (Intel Xeon).", "r²SCAN single point with density of states (6 atoms, 240 k-points, 1,920-point k-mesh for the density of states): 10 s on 16 vCPUs (Intel Xeon).", "r²SCAN+SOC single point with density of states (6 atoms, 240 k-points, 1,920-point k-mesh for the density of states): 35 s on 16 vCPUs (Intel Xeon).", "Together these used 2.1 vCPU-hours."]}}